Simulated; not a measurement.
{"material": "amorphous SiO₂/largely crystalline HfO₂ with an oxide layer of 50% La and 50% Lu", "family": "dipole layers between amorphous silica and largely crystalline hafnia", "design": {"dopant": "La", "codopant": "Lu", "share": 50}, "added_cations_1e14_per_cm2": {"La": 3.63, "Lu": 3.63}, "method": "Learned potentials made this structure. NEP89 quenched the two films, and PET-MAD relaxed them, and then, with every mass set to 25 u, melted the middle of the stack at 5000 K, held it at 3200 K for 4.5 ps, cooled it to 1400 K in 9 ps and then to 100 K, and relaxed it. r²SCAN at 500 eV (PAW, Γ point, dipole correction) then relaxed it for up to 12 steps, towards 0.12 eV/Å. Atoms tagged 0 stayed where the potentials put them, and those tagged 2 moved as one body. The undoped stacks' and crystalline oxides' values were calculated beforehand in the DFT code, with the same PAW files. A threshold shift is the vacuum step of a blank, which is the same stack with a layer of HfO₂, less this stack's.", "check_against_measurements": "This method missed its check: for six elements, differences between mean shifts were 0.32 V off, where 0.25 was allowed and predicting no change gives 0.44. That supports a large change's direction, and not its size. The other quantities are unchecked. No measured shift was compared for Lu.", "limits": "There is no silicon channel, gate metal or fixed charge, and the layer was put at the interface by hand. The potentials have no explicit long-range electrostatics. PET-MAD's energies favour large dipoles more than r²SCAN's do, so it probably exaggerates differences between layers. The slab's free faces can set its gap. The melt's height is fixed by an assumed volume for each oxide, which the added thickness mostly repeats.", "note": "This is one small glass. Its step scatters from glass to glass by 0.6 to 1.2 V, depending on the layer, so only the mean of many is a prediction. A state's shares are as the DFT code divides it among the atoms, and another division would give other shares.", "zero_of_the_shifts": "The blank only adds HfO₂ to HfO₂, which should shift nothing, yet its vacuum step lies 0.26 ± 0.05 V from that of the stack with no layer, for an unknown cause. So the zero of these shifts is unsure by about that much, and those from the blank were mostly more negative than the measured ones.", "threshold_shift_of_all_cells_V": {"mean": -0.413, "standard_error": 0.068, "cells": 128, "mean_from_the_stack_with_no_layer": -0.148}, "r2SCAN": {"vacuum_step_hafnia_less_silica_eV": -0.187, "slab_gap_eV": 3.946, "highest_filled_state_shares": {"Si": 0.0, "O": 0.95, "Hf": 0.05, "Lu": 0.0, "La": 0.0}, "lowest_empty_state_shares": {"Si": 0.01, "O": 0.19, "Hf": 0.12, "Lu": 0.08, "La": 0.6}, "threshold_shift_V": -1.788, "largest_force_left_eV_per_angstrom": 0.108, "dopants": {"La": {"effective_coordination_number": 5.72, "oxygen_bond_angstrom": 2.445, "share_of_its_oxygens_on_Si": 0.48, "share_of_its_oxygens_on_Hf": 0.57}, "Lu": {"effective_coordination_number": 5.71, "oxygen_bond_angstrom": 2.233, "share_of_its_oxygens_on_Si": 0.55, "share_of_its_oxygens_on_Hf": 0.64}}, "Si_O_Si_bridges": 41, "oxygens_on_one_Si": 14, "O_O_bonds": 0}, "structure_from_the_learned_potentials": {"cell_angstrom": [10.5, 10.5, 29.0], "elements": "Si Si O O O Si O Si Si O O Si O O Si O O O O O O Si O O Si Si Si Si O O O Si O O O O Si O Si O O O O O Si O O O Si O O Si O Si O O Si O O O Si O Si O O O O O Si O Si O O O O Hf O Hf O Hf O O Hf O Hf Hf O O Hf O O O Hf O Hf O Hf O O O Hf O Hf O Hf Hf O Hf O O O O O O O O O O O O Hf O O O O Hf Hf O O Hf O O O Hf Hf Hf O Hf O O Hf O O O O Lu O O Lu La O O O O La O O Lu O O La Lu La O", "tags": "01101100010001111011011010111101100111011111110010010011101000001100010021211111222212222112121221111122111221211121212122121212122221222111221111111111111111111111", "positions_angstrom": [[5.265, 9.789, 6.227], [7.531, 5.792, 9.269], [2.657, 7.749, 12.316], [4.364, 3.748, 6.632], [8.673, 5.44, 10.362], [1.191, 7.153, 11.942], [2.082, 4.79, 7.283], [4.171, 7.804, 8.241], [0.012, 1.104, 6.954], [5.588, 8.15, 12.12], [4.382, 6.175, 7.96], [0.307, 8.926, 5.963], [2.952, 1.602, 7.437], [0.777, 6.122, 13.154], [9.287, 8.806, 11.326], [9.441, 4.49, 14.173], [8.982, 0.91, 14.305], [5.263, 8.869, 7.605], [1.341, 3.554, 13.796], [1.313, 1.296, 15.036], [6.665, 4.502, 8.753], [5.181, 7.026, 10.954], [1.788, 2.936, 9.177], [0.81, 10.486, 6.066], [0.198, 4.585, 13.181], [8.231, 9.89, 6.2], [1.498, 1.926, 13.535], [6.952, 7.752, 13.087], [0.816, 6.317, 10.553], [4.487, 5.845, 14.49], [0.596, 0.721, 8.452], [6.801, 1.964, 11.458], [10.47, 4.146, 11.616], [3.448, 6.298, 5.592], [4.139, 8.991, 5.301], [8.244, 7.901, 12.137], [9.262, 1.046, 12.737], [7.446, 1.874, 9.92], [2.056, 1.378, 8.77], [2.909, 1.536, 12.878], [9.239, 8.399, 9.773], [0.304, 1.47, 12.524], [6.458, 6.749, 10.012], [8.103, 2.224, 12.439], [10.256, 5.07, 10.289], [5.619, 3.628, 13.543], [1.498, 8.148, 5.172], [10.365, 4.466, 8.759], [0.858, 8.232, 15.929], [6.758, 9.815, 5.541], [2.825, 8.132, 7.382], [6.401, 3.086, 9.465], [8.307, 6.558, 8.052], [2.994, 7.885, 5.775], [4.176, 7.88, 9.906], [2.806, 0.488, 9.87], [5.405, 5.205, 13.249], [8.932, 0.849, 6.591], [8.941, 10.352, 11.695], [9.318, 9.075, 5.274], [3.603, 5.219, 6.852], [0.397, 2.699, 6.844], [4.455, 2.186, 7.239], [5.073, 0.924, 6.402], [5.984, 3.34, 11.029], [0.278, 8.502, 11.878], [5.297, 2.321, 8.638], [10.45, 8.149, 7.381], [1.056, 3.74, 7.952], [6.774, 6.128, 13.249], [9.045, 8.014, 8.211], [8.076, 9.159, 7.633], [2.049, 5.647, 23.768], [6.599, 6.895, 17.13], [9.045, 5.647, 23.765], [5.575, 8.407, 18.169], [4.906, 3.773, 17.4], [3.999, 4.035, 19.362], [1.79, 10.079, 20.135], [7.506, 0.189, 19.68], [9.038, 2.838, 23.824], [2.044, 0.396, 23.774], [0.296, 1.688, 23.402], [0.3, 0.435, 21.819], [7.3, 5.849, 19.733], [9.052, 9.526, 22.305], [9.05, 0.398, 23.776], [0.295, 3.161, 22.016], [3.797, 6.937, 23.401], [8.866, 1.656, 20.074], [9.096, 2.963, 16.554], [5.546, 8.087, 23.828], [5.262, 5.593, 16.461], [5.542, 0.396, 23.761], [2.621, 7.274, 17.937], [7.305, 0.43, 21.818], [2.048, 4.274, 22.297], [5.998, 7.281, 19.686], [1.127, 7.082, 19.262], [2.09, 4.338, 20.091], [5.273, 1.835, 17.228], [5.569, 10.009, 20.022], [9.042, 4.272, 22.299], [7.283, 5.683, 21.819], [0.308, 5.242, 19.567], [3.596, 0.107, 19.462], [1.508, 9.12, 14.77], [5.54, 4.277, 22.301], [2.049, 2.839, 23.825], [3.712, 1.881, 15.832], [2.047, 8.089, 23.827], [5.687, 4.444, 20.2], [4.239, 2.035, 19.156], [4.472, 10.414, 17.46], [7.301, 8.407, 22.016], [9.811, 0.128, 17.996], [5.542, 5.645, 23.779], [9.018, 4.422, 20.185], [3.785, 0.428, 21.813], [0.205, 2.827, 18.856], [5.548, 9.518, 22.298], [5.54, 2.837, 23.825], [9.122, 9.561, 20.229], [3.798, 8.403, 22.008], [7.314, 9.424, 18.032], [3.792, 1.688, 23.395], [8.597, 3.004, 18.547], [3.794, 3.151, 22.0], [3.675, 5.623, 18.106], [7.296, 6.936, 23.403], [0.3, 8.407, 22.006], [0.301, 5.684, 21.814], [7.29, 3.157, 22.006], [0.253, 0.91, 19.557], [0.3, 6.941, 23.397], [2.049, 9.525, 22.299], [3.801, 5.68, 21.817], [2.675, 0.118, 16.104], [2.017, 1.034, 17.927], [6.844, 4.725, 15.603], [7.292, 1.69, 23.397], [9.052, 8.087, 23.828], [7.04, 1.656, 18.278], [0.201, 5.068, 17.58], [4.247, 7.649, 16.544], [4.81, 1.606, 14.002], [7.476, 4.599, 18.166], [4.698, 5.718, 11.804], [7.835, 3.071, 14.708], [1.023, 3.046, 16.718], [3.657, 8.551, 18.993], [1.497, 8.998, 17.258], [9.779, 8.125, 16.264], [7.044, 8.594, 14.426], [8.707, 5.828, 16.454], [1.732, 6.859, 15.934], [3.933, 9.95, 14.477], [10.067, 8.501, 18.68], [8.973, 6.744, 18.977], [5.785, 0.884, 12.098], [8.139, 10.083, 15.949], [3.357, 7.81, 14.486], [3.612, 10.044, 11.647], [6.429, 1.516, 15.517]]}, "structure_after_r2SCAN": {"cell_angstrom": [10.5, 10.5, 29.0], "elements": "Si Si O O O Si O Si Si O O Si O O Si O O O O O O Si O O Si Si Si Si O O O Si O O O O Si O Si O O O O O Si O O O Si O O Si O Si O O Si O O O Si O Si O O O O O Si O Si O O O O Hf O Hf O Hf O O Hf O Hf Hf O O Hf O O O Hf O Hf O Hf O O O Hf O Hf O Hf Hf O Hf O O O O O O O O O O O O Hf O O O O Hf Hf O O Hf O O O Hf Hf Hf O Hf O O Hf O O O O Lu O O Lu La O O O O La O O Lu O O La Lu La O", "tags": "01101100010001111011011010111101100111011111110010010011101000001100010021211111222212222112121221111122111221211121212122121212122221222111221111111111111111111111", "positions_angstrom": [[5.265, 9.789, 6.227], [7.529, 5.794, 9.265], [2.676, 7.704, 12.219], [4.364, 3.748, 6.632], [8.662, 5.441, 10.359], [1.196, 7.141, 11.892], [2.082, 4.79, 7.283], [4.171, 7.804, 8.241], [0.012, 1.104, 6.954], [5.58, 8.099, 12.11], [4.382, 6.175, 7.96], [0.307, 8.926, 5.963], [2.952, 1.602, 7.437], [0.793, 6.11, 13.101], [9.295, 8.788, 11.309], [9.476, 4.469, 14.138], [9.031, 0.892, 14.197], [5.263, 8.869, 7.605], [1.372, 3.543, 13.703], [1.317, 1.239, 14.844], [6.665, 4.502, 8.753], [5.176, 6.996, 10.928], [1.793, 2.936, 9.17], [0.81, 10.486, 6.066], [0.216, 4.578, 13.13], [8.231, 9.89, 6.2], [1.525, 1.925, 13.381], [6.955, 7.692, 13.056], [0.81, 6.322, 10.503], [4.475, 5.792, 14.378], [0.596, 0.721, 8.452], [6.849, 1.911, 11.373], [10.468, 4.137, 11.574], [3.448, 6.298, 5.592], [4.139, 8.991, 5.301], [8.244, 7.893, 12.113], [9.299, 1.038, 12.637], [7.487, 1.863, 9.827], [2.056, 1.378, 8.77], [2.938, 1.561, 12.723], [9.255, 8.379, 9.76], [0.326, 1.484, 12.369], [6.453, 6.77, 9.972], [8.142, 2.216, 12.342], [10.246, 5.08, 10.273], [5.626, 3.577, 13.446], [1.498, 8.148, 5.172], [10.365, 4.466, 8.759], [0.852, 8.182, 15.793], [6.758, 9.815, 5.541], [2.825, 8.132, 7.382], [6.427, 3.076, 9.433], [8.307, 6.558, 8.052], [2.994, 7.885, 5.775], [4.172, 7.87, 9.894], [2.813, 0.463, 9.834], [5.403, 5.152, 13.162], [8.932, 0.849, 6.591], [8.952, 10.344, 11.604], [9.318, 9.075, 5.274], [3.603, 5.219, 6.852], [0.397, 2.699, 6.844], [4.455, 2.186, 7.239], [5.073, 0.924, 6.402], [6.017, 3.289, 10.992], [0.278, 8.487, 11.873], [5.297, 2.321, 8.638], [10.45, 8.149, 7.381], [1.056, 3.74, 7.952], [6.78, 6.062, 13.131], [9.045, 8.014, 8.211], [8.076, 9.159, 7.633], [1.974, 5.611, 23.587], [6.552, 6.787, 17.16], [8.969, 5.611, 23.584], [5.53, 8.358, 18.082], [4.762, 3.719, 17.221], [3.928, 3.994, 19.213], [1.705, 10.042, 19.94], [7.43, 0.151, 19.529], [8.962, 2.801, 23.643], [1.968, 0.36, 23.593], [0.22, 1.652, 23.221], [0.224, 0.399, 21.638], [7.208, 5.821, 19.544], [8.976, 9.49, 22.124], [8.974, 0.362, 23.595], [0.219, 3.125, 21.835], [3.721, 6.901, 23.219], [8.796, 1.614, 19.925], [9.007, 2.846, 16.414], [5.471, 8.05, 23.646], [5.233, 5.537, 16.367], [5.467, 0.36, 23.58], [2.597, 7.236, 17.816], [7.229, 0.393, 21.637], [1.972, 4.238, 22.116], [5.942, 7.296, 19.642], [1.085, 7.004, 19.087], [2.017, 4.299, 19.909], [5.2, 1.789, 17.095], [5.497, 9.98, 19.853], [8.966, 4.236, 22.118], [7.207, 5.647, 21.637], [0.226, 5.182, 19.395], [3.53, 0.069, 19.316], [1.525, 9.072, 14.645], [5.464, 4.24, 22.12], [1.974, 2.803, 23.644], [3.689, 1.825, 15.661], [1.971, 8.053, 23.645], [5.625, 4.403, 20.019], [4.17, 1.989, 18.996], [4.402, 10.378, 17.298], [7.226, 8.371, 21.834], [9.758, 0.091, 17.814], [5.466, 5.608, 23.598], [8.923, 4.383, 20.006], [3.709, 0.391, 21.632], [0.126, 2.796, 18.706], [5.472, 9.482, 22.116], [5.464, 2.801, 23.644], [9.069, 9.537, 20.046], [3.722, 8.367, 21.826], [7.262, 9.373, 17.894], [3.716, 1.651, 23.213], [8.514, 2.956, 18.397], [3.718, 3.115, 21.819], [3.732, 5.653, 18.046], [7.22, 6.9, 23.221], [0.224, 8.371, 21.824], [0.226, 5.648, 21.632], [7.214, 3.121, 21.825], [0.164, 0.876, 19.408], [0.224, 6.904, 23.215], [1.973, 9.489, 22.118], [3.725, 5.644, 21.635], [2.638, 0.076, 15.966], [1.945, 1.017, 17.698], [6.809, 4.717, 15.467], [7.217, 1.654, 23.215], [8.976, 8.051, 23.647], [6.966, 1.603, 18.129], [0.12, 5.01, 17.403], [4.25, 7.613, 16.412], [4.822, 1.567, 13.885], [7.385, 4.525, 17.995], [4.693, 5.659, 11.714], [7.809, 3.058, 14.592], [0.904, 2.968, 16.533], [3.597, 8.531, 18.86], [1.48, 8.956, 17.123], [9.772, 8.095, 16.122], [7.059, 8.47, 14.428], [8.657, 5.847, 16.339], [1.736, 6.812, 15.815], [3.933, 9.913, 14.252], [10.045, 8.444, 18.542], [8.935, 6.688, 18.821], [5.847, 0.819, 12.002], [8.148, 10.122, 15.886], [3.388, 7.767, 14.392], [3.636, 9.992, 11.616], [6.419, 1.495, 15.397]]}, "run_times": ["melt and quench of 2 cells with the learned potential PET-MAD, 64 runs (164 atoms): 2,017 to 5,329 s each on 4 vCPUs (AMD EPYC, Intel Xeon).", "r²SCAN relaxation, 128 runs (164 atoms): 129 to 757 s each on 16 vCPUs (AMD EPYC, Intel Xeon).", "HSE06 single point, 4 runs (164 atoms): 446 to 732 s each on 16 vCPUs (AMD EPYC, Intel Xeon)."]}